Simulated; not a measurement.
{"formula": "InGa3O6", "space_group": "P-1", "property": "point defect", "of": {"defect": "Mg on In's site"}, "method": {"name": "DD-RSH-CAM supercell at one k-point, with the atoms held where r²SCAN left them after a search in PBEsol, and corrected for its size", "program": "VASP 6.6.1, with our DFT code for the band gap and the permittivities, and pydefect 0.10.1 for the correction", "known_error": "Four deep acceptors' levels were 0.4 to 1.2 eV deeper than measured."}, "notes": ["Charges from +1 to −1 were calculated, in a supercell of 80 atoms whose images lie 9.7 Å apart. There, at one mean-value k-point, away from Γ, VASP relaxed nine defect structures with PBEsol, and then, with r²SCAN, the best at each charge that the defect held. A relaxation stops, often at its first step in the second functional, once it is predicted to gain under 4 meV more in the first or 8 meV in the second, and that gain is counted. One that runs out of steps may have up to 50 meV left. The size correction (after Kumagai and Oba) uses a static permittivity of 9.4 to 12.1 by axis.", "VASP then ran DD-RSH-CAM on four of the defect's structures and on the perfect cell, with the atoms held. Those are the states that were stable in r²SCAN or might become so, and the hybrid hasn't tested any other charge. The valence-band top is the perfect cell's highest level, moved by r²SCAN's step from its k-point to the true top, and the gap of 5.2 eV is DD-RSH-CAM's by our DFT code. DD-RSH-CAM's share of exact exchange falls from 100% at short range to 26% at long range, which is the inverse of the crystal's electronic permittivity, and is half way between at 0.3 Å.", "This Mg has no valence electron left to give once the defect's charge is −1, so at +1 the further holes are on the host's atoms, some of which may have formed a new bond. Only the nearest neighbours are listed, so longer bonds may be left out.", "The remaining notes are on the crystal's structure and ground state.", "The gap in r²SCAN is typically 20 to 30% too narrow, by our tests."], "caution": "Some of these results are doubtful; see the notes after them.", "structure": {"cell": {"a": 6.289, "b": 6.498, "c": 6.677, "alpha": 72, "beta": 61.95, "gamma": 75.79}, "sites": [["In", "2i", 0.0768, 0.3118, 0.195], ["Ga", "2i", 0.1081, 0.1729, 0.7089], ["Ga", "2i", 0.4052, 0.8117, 0.2941], ["Ga", "2i", 0.4222, 0.6883, 0.8169], ["O", "2i", 0.0628, 0.6664, 0.0614], ["O", "2i", 0.1295, 0.9665, 0.2635], ["O", "2i", 0.2392, 0.3233, 0.4042], ["O", "2i", 0.3013, 0.6778, 0.6035], ["O", "2i", 0.3683, 0.0101, 0.7688], ["O", "2i", 0.4555, 0.3527, 0.9321]], "relaxed_in": "r²SCAN", "starting_structure": "an ordered model of a disordered alloy, made by putting other elements into a structure from the Materials Project or the Crystallography Open Database and relaxing it with the learned potential PET-OMat"}, "values": {"host_band_gap_eV": 5.22, "stable_charges": [1, 0, -1], "further_charges_may_be_stable": true, "transition_levels": [{"charges": "+1/0", "above_valence_band_eV": 1.08, "below_conduction_band_eV": 4.13}, {"charges": "0/-1", "above_valence_band_eV": 2.09, "below_conduction_band_eV": 3.13}]}, "ground_state": {"method": "r²SCAN", "program": "our DFT code", "energy_above_hull_meV_per_atom": 12, "magnetic_order": "none"}, "notes_on_the_results": {"notes": ["As the Fermi level rises through the gap, the defect's charge goes from +1 to 0, then −1. (+1/0) lies 1.08 eV above the valence-band top and 4.13 eV below the conduction-band bottom. (0/−1) lies 2.09 eV above the valence-band top and 3.13 eV below the conduction-band bottom.", "Counting from the valence-band top, the study from r²SCAN's energies, in HSE06's gap of 3.8 eV, has (0/−1) at 1.36 eV. That puts (0/−1) 2.40 eV below HSE06's conduction-band bottom. That study's energy at a charge of 0 isn't plain r²SCAN's, whose self-interaction tends to spread a carrier. The trapped hole's energy is taken from its orbital, as calculated in the same structure without that carrier.", "At a charge of −1, it has 6 O at 2.03 to 2.16 Å, where In had 6 O at 2.11 to 2.22 Å. At a charge of 0, with one unpaired electron and 77% of the atoms' spin on one O, it has 6 O at 2.02 to 2.15 Å, where In had 6 O at 2.11 to 2.22 Å. At a charge of +1, it has 6 O at 1.93 to 2.40 Å, where In had 6 O at 2.11 to 2.22 Å, and lies 0.3 Å off the site, and one O atom has moved 1.5 Å off its site.", "At a charge of +1, DD-RSH-CAM leaves a force of 1.1 eV/Å, net of any in the perfect cell, on an atom, so that state might gain up to some tenths of an eV by relaxing. With self-interaction taken out, the study in r²SCAN traps a hole 1.36 eV from the valence-band top, at a charge of 0. Methods can differ by half an eV or more on such a carrier, even on one structure.", "No starting structure put a second hole into the first one's distortion, so a state with two may lie lower than any here, which would deepen its level or add one.", "In the study in r²SCAN, the last hole at a charge of +1 is bound hardly more deeply, if at all, than one that traps itself in the perfect crystal, which gains 0.55 eV with its self-interaction avoided. So it may belong or pass to the host, and that charge may not be stable. In our tests on nine oxides of Zn, Cd or main-group metals, DD-RSH-CAM's gap was always wider than the measured one, by 0.7 eV on average. So this gap may be too wide, and levels may lie nearer one edge or both than is given."]}, "run_times": {"this_property": ["Our DFT code, r²SCAN DFPT permittivity and Born charges with their ground state (20 atoms, 80 k-points, 80-point k-mesh for the density and further k-points of its own for the field's response): 96 s on 16 vCPUs (AMD EPYC).", "Our DFT code, RPA@r²SCAN dielectric matrix at one q-point with its ground state (20 atoms, 4 k-points, 949 empty bands, 150 eV screening cutoff): 23 s on 16 vCPUs (AMD EPYC).", "Our DFT code, DD-RSH-CAM single point (20 atoms, 48 k-points): 2.4 min on 16 vCPUs (AMD EPYC).", "Our DFT code, DD-RSH-CAM's screened stand-in single point with band energies (20 atoms, 48 k-points, bands at 3 k-points): 2.6 min on 16 vCPUs (AMD EPYC).", "Our DFT code, r²SCAN single point (20 atoms, 48 k-points): 10 s on 4 vCPUs (AMD EPYC).", "Our DFT code, HSE06 single point with band energies (20 atoms, 48 k-points, bands at 3 k-points): 2.9 min on 16 vCPUs (AMD EPYC).", "Our DFT code, r²SCAN single point with band energies (20 atoms, 100 k-points, bands at 4 k-points): 9 s on 16 vCPUs (AMD EPYC).", "Our DFT code, r²SCAN DFPT Γ-point phonons, permittivity and Born charges with their ground state (20 atoms, 80 k-points, 80-point k-mesh for the density and further k-points of its own for the field's response): 2.5 min on 16 vCPUs (AMD EPYC).", "pydefect, finite-size charge corrections, 19 runs: 2 to 3 s each on 4 vCPUs, summing to 46 s.", "Its runs, timed or not, include those on the perfect crystal, and the semilocal search for the defect's structures."]}}